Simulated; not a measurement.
{"material": "amorphous Sn₄₇Ga₄₅Zn₈ oxide", "nominal_atomic_percent": {"Ga": 16.7, "O": 62.89, "Sn": 17.44, "Zn": 2.97}, "how_its_cells_were_made": "The learned potential PET-MAD-S 1.6 cooled 6 melts of about 98 atoms (starting temperature 3200 to 3800 K) at 71 to 220 K/ps, with its pressure corrected to DFT's, to 45% of their starting temperature, and then to 300 K in a few ps. VASP, in r²SCAN+rVV10 without spin, then relaxed each glass's atoms and volume at 0 K. Springs kept the hot anions from pairing. So fast a quench leaves more disorder than a real glass has, and the composition may really crystallise or unmix.", "cell": "Number 2 of 6. One cell's values scatter about the glass's.", "atoms_in_the_cell": {"Ga": 16, "O": 61, "Sn": 17, "Zn": 3}, "structure": {"method": "A learned potential's quench, last relaxed in r²SCAN+rVV10 by our DFT code.", "cubic_cell_side_angstrom": 10.532, "positions_angstrom": {"Ga": [[3.78, 6.34, 2.07], [8.48, 10.36, 8.37], [4.76, 7.88, 5.72], [6.19, 7.38, 3.04], [2.96, 1.39, 0.14], [6.11, 2.47, 5.42], [4.15, 2.92, 2.52], [9.61, 0.65, 0.64], [0.91, 7.01, 8.61], [6.83, 9.78, 5.61], [3.37, 10.45, 5.54], [8.09, 3.07, 7.65], [5.85, 2.53, 10.36], [10.5, 1.29, 6.48], [3.39, 4.4, 10.03], [9.29, 9.54, 3.01]], "O": [[4.94, 9.74, 4.79], [1.98, 4.36, 5.82], [9.33, 7.96, 2.01], [7.76, 10.11, 4.0], [7.02, 3.88, 6.35], [0.07, 0.1, 2.13], [9.48, 7.31, 8.49], [1.21, 5.14, 8.49], [0.83, 2.93, 2.96], [6.91, 3.98, 0.57], [4.46, 1.45, 9.6], [0.9, 6.16, 3.47], [0.7, 7.63, 10.42], [3.05, 1.45, 2.06], [6.9, 6.06, 8.17], [3.0, 8.62, 6.05], [9.97, 8.44, 4.44], [4.57, 3.48, 5.87], [10.36, 1.08, 4.59], [6.69, 7.83, 5.47], [2.59, 7.8, 8.8], [7.53, 6.32, 3.4], [7.71, 2.15, 4.5], [5.53, 6.39, 1.52], [8.1, 10.32, 1.47], [2.09, 2.98, 10.29], [0.14, 4.49, 0.58], [1.09, 2.31, 7.66], [5.98, 1.15, 1.14], [0.92, 6.96, 6.67], [9.49, 9.84, 9.83], [8.53, 5.9, 0.31], [6.85, 0.13, 9.25], [9.53, 2.27, 10.26], [6.2, 0.85, 6.5], [9.36, 4.61, 2.93], [5.78, 9.07, 2.32], [3.05, 8.05, 1.76], [6.48, 3.12, 8.69], [8.67, 2.23, 2.15], [4.79, 5.71, 9.46], [8.15, 9.25, 6.96], [3.72, 3.8, 8.26], [5.28, 8.79, 7.44], [1.8, 0.03, 10.46], [8.92, 1.4, 7.51], [4.45, 3.43, 0.76], [4.51, 9.32, 10.03], [5.41, 2.16, 3.6], [3.34, 4.56, 3.11], [4.45, 7.04, 3.86], [9.95, 3.33, 5.83], [3.51, 0.79, 7.19], [2.15, 9.76, 3.99], [0.61, 10.13, 6.79], [7.17, 8.01, 10.3], [2.61, 5.54, 0.81], [9.17, 6.05, 5.72], [9.41, 4.21, 8.21], [4.49, 6.17, 6.56], [2.64, 1.6, 4.97]], "Sn": [[5.47, 4.62, 7.52], [1.48, 1.03, 3.34], [9.24, 7.83, 10.51], [8.05, 7.21, 6.97], [0.41, 3.42, 9.31], [2.47, 8.74, 0.0], [1.33, 4.71, 2.19], [7.06, 1.12, 2.84], [9.44, 6.58, 3.63], [1.06, 8.65, 5.6], [6.28, 9.69, 0.48], [8.81, 3.97, 1.04], [2.85, 2.73, 6.73], [9.5, 2.86, 3.98], [0.23, 5.01, 6.6], [5.07, 0.09, 8.22], [6.59, 5.98, 10.38]], "Zn": [[4.38, 7.37, 8.39], [3.55, 5.21, 5.03], [3.92, 9.12, 3.12]]}}, "density": {"method": "The volume that VASP's r²SCAN+rVV10 gave after the learned potential's quench.", "known_error": "It was 4% from the measured density (root mean square) in 45 oxide glasses and dense films.", "g_per_cm3": 6.12}, "thermal_conductivity": {"method": "Calculated by the harmonic theory of Allen and Feldman, in r²SCAN+rVV10 without spin, by our plane-wave PAW DFT code. That relaxed the cell's atoms again at its volume, to 0.003 eV/Å, and found its force constants by perturbation theory, at 500 eV and Γ. They were interpolated to 4×4×4 wavevectors, with the long-ranged forces of the Born charges. A mode's diffusivity sums its couplings to the others by the heat flux, and we gave that sum's delta function a Gaussian's standard deviation of 1.1 meV, which is four spacings of the lower half of the modes. The modes have Bose–Einstein statistics, and the structure is frozen at every temperature. Anharmonicity, the long free paths of sound waves, any electrons' heat and a film's interfaces are left out.", "known_error": "It usually reads low, and it failed its check on films. For about 55 bulk oxide glasses at room temperature, it gave a median 0.8 of the measured value, and 0.65 to 1.1 for eight in ten. About a quarter of those were measured as diffusivities, which we multiplied by our own heat capacities. For 19 oxide and nitride films the median was 0.8 too, but that range was 0.5 to 1.6, and it predicted the changes between one laboratory's films no better than assuming none. In–Zn and In–Ga–Zn oxides read 0.45 to 0.75, and no oxide of Hf or Zr could be checked. Other temperatures are nearly unchecked, and the cold values can be much lower still, as Si₃N₄'s was at 100 K.", "at_300_k_w_per_m_k": 0.869, "along_x_y_and_z_at_300_k_w_per_m_k": [0.842, 0.863, 0.9], "by_temperature_w_per_m_k": {"100 K": 0.451, "150 K": 0.614, "200 K": 0.729, "250 K": 0.811, "300 K": 0.869, "400 K": 0.94, "500 K": 0.98, "600 K": 1.0}}, "dielectric_response": {"method": "Perturbation theory in r²SCAN+rVV10 by our DFT code, on a shifted 2×2×2 mesh, with the ions' part from the harmonic modes at Γ. One soft mode can dominate that part in a cell.", "known_error": "These weren't themselves checked against measurements. In 356 oxide cells both constants were a median 2% above those of a method in VASP, whose static constant erred by about 25% against measured oxides. That one was 1.6 to 1.8 times too high for five of nine films with much La or Zr, and only 0.4 to 0.6 of the four highest measured constants, those of Nb₂O₅, SrTa₂O₆, LaLuO₃ and a bismuth borate.", "electronic_dielectric_constant": 4.03, "static_dielectric_constant": 13.2, "mean_born_charges_e": {"Ga": 3.09, "O": -2.05, "Sn": 4.07, "Zn": 2.26}}, "notes_on_the_results": {"remarks": ["1 of the 6 melts showed Bragg peaks at first, and ended amorphous only when cooled again, faster."]}, "run_times": ["r²SCAN+rVV10 relaxation, perturbation theory with a field and Allen–Feldman sums in our DFT code (97 atoms): 628 s on 16 vCPUs (AMD EPYC)."]}